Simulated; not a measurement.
{"formula": "GdV2O4", "space_group": "C2", "property": "a calculation that gave no result", "of": {"calculation": "a search for hops in a learned potential", "settings": {"ion": "O", "by": "interstitial"}}, "method": {"name": "a search for hops in a learned potential, for the crystal as relaxed in r²SCAN+U (U = 1 eV on V)", "program": "UPET 0.3.1, and the DFT code"}, "notes": ["The remaining notes are on the crystal's structure and ground state.", "In our tests on oxides, the gap in r²SCAN with a U missed measured ones by 0.5 eV on average, and was about as often too wide as too narrow.", "r²SCAN+U can choose the wrong magnetic order, or give one to a crystal that really has none.", "With a U, an order of the d orbitals can distort a crystal far more than it really does."], "caution": "The crystal's structure or ground state is in some doubt; see the notes after the results.", "structure": {"cell": {"a": 9.51, "b": 6.943, "c": 6.81, "beta": 134.21}, "sites": [["Gd", "2a", 0, 0, 0], ["Gd", "2b", 0, 0.2473, 0.5], ["V", "4c", 0.0063, 0.6254, 0.7544], ["V", "4c", 0.2478, 0.8696, 0.7538], ["O", "4c", 0.0019, 0.3365, 0.1851], ["O", "4c", 0.0021, 0.9128, 0.3186], ["O", "4c", 0.1827, 0.5818, 0.681], ["O", "4c", 0.1831, 0.6585, 0.1854]], "relaxed_in": "r²SCAN+U (U = 1 eV on V)", "starting_structure": "a calculated one from the Open Quantum Materials Database"}, "ground_state": {"method": "r²SCAN+U", "program": "dft", "energy_above_hull_meV_per_atom": 54, "magnetic_order": "antiferromagnetic"}, "notes_on_the_results": {"notes": ["No barrier is given for interstitial O, since the search in the learned potential failed to reach the saddle of a hop that may decide the barrier. So DFT had no sound path to calculate. The search ran in the learned potential PET-OMat, in a supercell of 112 atoms that repeats every 11.8 Å, with the crystal's lattice held. The interstitial and its saddles were then relaxed again in a cell of 224 atoms (13.6 Å), whose energies are given. The potential has no notion of charge. In PET-OMat the perfect supercell is slightly unstable: relaxed from small random shifts, its atoms end up to 0.13 Å from their sites, and its energy falls by 1.9 meV per atom, or 0.21 eV in all. The hops are those of the distorted supercell, with one of each kind standing for the rest. The interstitial can rest in several forms. Form A is a pair of O atoms 2.47 Å apart that share one O2 site. Form B, which is 0.01 eV higher, is a pair of O atoms 2.46 Å apart that share one O3 site. Form C, which is 0.01 eV higher, is a pair of O atoms 2.48 Å apart that share one O4 site. Form D, which is 0.01 eV higher, is a pair of O atoms 2.47 Å apart that share one O1 site. Form F, which is 0.11 eV higher, is a pair of O atoms 2.54 Å apart that share one O4 site. Form G, which is 0.09 eV higher, is a pair of O atoms 2.50 Å apart that share one O1 site. Form J, which is 0.05 eV higher, is a pair of O atoms 2.41 Å apart that share one O4 site. Form O, which is 0.06 eV higher, is a pair of O atoms 2.35 Å apart that share one O1 site. Form E is 0.10 eV higher, H is 0.11 eV higher, I is 0.05 eV higher, K is 0.08 eV higher, L is 0.06 eV higher, M is 0.07 eV higher, N is 0.16 eV higher and P is 0.06 eV higher. Energies are counted from the interstitial's lowest form. The interstitial's lowest hops are one from form C to form D, in which 3 atoms move together, by 0.96, 0.96 and 0.81 Å, with its saddle at 0.06 eV; one from form A to form B, in which 3 atoms move together, by 0.99, 0.98 and 0.82 Å, at 0.07 eV; one from form G to form F, in which 3 atoms move together, by 1.04, 1.03 and 0.83 Å, at 0.17 eV; one from form B to form O, in which 3 atoms move together, by 1.62, 1.38 and 0.99 Å, at 0.20 eV; one from form A to form J, in which 3 atoms move, but not in step, by 1.83, 0.98 and 0.90 Å, at 0.21 eV. Of 80 candidate hops, 28 were followed to a saddle, and 6 of those proved to be several hops in a row. The search dropped 13 of the 80 beforehand, for lying over about 5 eV halfway or for sliding to another resting place. As the potential relaxes them, without DFT, the hops that it followed to a saddle cross the crystal along [101] at 0.22 eV, which is at best an upper limit. That figure doesn't count as a value. Halfway along, and roughly relaxed by the potential in the smaller cell, 6 hops whose saddles weren't reached lie at 0.17 eV, 0.17 eV, 0.21 eV, 0.22 eV, 0.23 eV and 0.23 eV. The search broke down there, so that is no result. Their bands had their highest images at 44.44 eV, 12.75 eV, 13.77 eV, 46.99 eV, 60.88 eV and 19.10 eV when given up, which is no result either. Every barrier, place, length and energy here, but the perfect crystal's, comes from structures that the learned potential relaxed and DFT didn't. Fixed settings of the search for hops, unless a run says otherwise: BFGS relaxes the defect's forms to 0.015 eV/Å or for 150 steps, whichever comes first. Each hop is first relaxed halfway along, in up to 5 of the roomiest ways past the atoms in between. Only hops that may bear on a barrier, and a few more, get a band, by one of those ways. Another way gets one only if its middle lies below that band's top, so a lower way can be missed. A band starts with 5 to 9 images between its ends, and has springs of 1 eV/Å² and the improved tangent. FIRE moves it to 0.3 eV/Å or for 25 steps, and then, with its top image climbing and looser limits for the others, to 0.04 eV/Å or for 80 steps. A band that passes a resting place is split there. A top image that hasn't settled is then moved on its own, by BFGS. A hop is given up if its ends relax to other places, if over 0.12 eV/Å is left on its top image, or if an atom jumps over 2.2 Å between images. In a larger cell BFGS relaxes each form and saddle to 0.01 eV/Å or for 110 steps, with a saddle kept from moving along its unstable mode, or along its band if none is found. It counts as lost there if its fastest atom's distance to one of its 4 nearest neighbours changes by over 0.3 Å. Any band still running 120 minutes into the search is stopped, and so is any relaxation at 180 minutes. Fixed settings of the denser bands in PET-OMat: up to 12 hops that still have no saddle, and may decide the easiest path or the barrier that was asked for, get such bands from two starts, and keep the lower. Those have 7 to 35 images between their ends, whatever number the run has set, and springs of 5 eV/Å². FIRE moves them whole for up to 250 steps, and only then do their top images climb, by BFGS. They are given up 220 minutes into the search, and in this potential the search's other two limits on time are 180 minutes longer than usual. Within one search, any second potential only recalculates the energies, with no atom moved, and its figures aren't given here.", "The remaining notes are on the crystal's structure and ground state.", "The crystal's structure is within 0.1 Å of space group Fddd.", "The crystal's relaxation began in space group I4_1/amd with 14 atoms in the primitive cell, and didn't keep that symmetry.", "Against the structure on which the magnetic orders were first compared, the lowest one's relaxation strains the crystal by up to 3.4% and shifts atoms by up to 0.05 Å."]}, "run_times": {"this_calculation": ["The learned potential PET-OMat, relaxations and nudged elastic bands for an interstitial's hops, then single points of the smaller cell in MACE-MPA-0 (113 atoms, at least 28 paths, minima and saddles relaxed again with 225 atoms): 3.9 h on 16 vCPUs (AMD EPYC)."]}}